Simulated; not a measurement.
{"formula": "IrPtZn4Si2", "space_group": "P-6m2", "property": "orbital make-up of the electronic states", "method": {"name": "r²SCAN, with Löwdin's projections of the states", "program": "our DFT code", "known_error": "In our tests on 61 crystals, our DFT code and VASP agreed within 0.05 eV on a centre and 1 point on a share nine times in ten, but another choice of orbitals often changes a share by 10 to 60% of itself, and typically moves a centre by 0.1 eV, or by 0.3 for an early metal's d and 0.7 for a metal's p."}, "notes": ["Our DFT code projects the states on free atoms' orbitals, made orthogonal by Löwdin's method, and our own script averages over energy, so counts and shares are approximate.", "A shell's centre is the mean energy of the middle 80% of its filled states, over all its element's atoms, and its marks are the means around their 10% and 90% points. Its count includes its share of the bonds, so a formally empty shell has one too.", "In our tests against measurement (in arXiv:1505.05245 and arXiv:2007.11150), r²SCAN put the d states of Zn and Cd 1.6 to 3.2 eV too high.", "Energies are from the Fermi level, and states are counted down to −12 eV, or −17 for Zn 3d and Si 3p. A shell may have gaps between its marks, so its centre is a mean and needn't be a level. Weight in a distant band can pull a mark far out, and the centre too.", "Densities of states are of both spins, and are converged to about 5%, except beside narrow peaks and in dips. Those at the Fermi level are averaged over about 0.1 eV, so beside a steep edge they take in its tail.", "The rest of the states lies in shells that aren't named, such as most elements' outer s, or in no orbital, as between the atoms. Most metals' empty p shells aren't projected on, so their neighbours' counts and shares take in part of that weight.", "These states are calculated without spin–orbit coupling, which would split Ir 5d and Pt 5d."], "values": {"filled_shells": {"Ir 5d": {"electrons_per_atom": 8.4, "centre_eV": -4.02, "lower_mark_eV": -7.0, "upper_mark_eV": -1.9}, "Pt 5d": {"electrons_per_atom": 9.1, "centre_eV": -5.24, "lower_mark_eV": -7.7, "upper_mark_eV": -3.0}, "Zn 3d": {"electrons_per_atom": 10.0, "centre_eV": -8.1, "lower_mark_eV": -8.6, "upper_mark_eV": -7.3}, "Si 3p": {"electrons_per_atom": 3.4, "centre_eV": -4.78, "lower_mark_eV": -8.6, "upper_mark_eV": -1.2}}, "states_at_the_fermi_level_per_eV_per_atom": 0.14, "mean_states_per_eV_per_atom_in_ranges_from_the_fermi_level": {"−1.5 to 0 eV": 0.21, "−0.3 to 0 eV": 0.12, "0 to 0.3 eV": 0.15, "0 to 1.5 eV": 0.25}, "shares_at_the_fermi_level_percent": {"Si 3p": 40, "Ir 5d": 16, "Pt 5d": 10, "Zn 3d": 2, "the rest": 33}, "states_at_the_fermi_level_per_eV_per_atom_of_its_element": {"Ir 5d": 0.18, "Pt 5d": 0.11, "Zn 3d": 0.005, "Si 3p": 0.22}}, "structure": {"cell": {"a": 4.104, "c": 8.134}, "sites": [["Ir", "1a", 0, 0, 0], ["Pt", "1d", "1/3", "2/3", 0.5], ["Zn", "2g", 0, 0, 0.3226], ["Zn", "2h", "1/3", "2/3", 0.1689], ["Si", "1e", "2/3", "1/3", 0], ["Si", "1f", "2/3", "1/3", 0.5]], "relaxed_in": "r²SCAN", "starting_structure": "a calculated one from the Open Quantum Materials Database"}, "ground_state": {"method": "r²SCAN", "program": "our DFT code", "energy_above_hull_meV_per_atom": 34, "magnetic_order": "none"}, "notes_on_the_results": {"notes": ["Within 1.5 eV of the Fermi level the density of states, per eV and atom and averaged over about 0.1 eV, is highest (0.51) at the upper end of that range. Within 1.5 eV of the Fermi level it is lowest (0.11) at −0.20 eV."]}, "run_times": {"this_property": ["Our DFT code, r²SCAN single point with density of states (8 atoms, 500 k-points, 2,888-point k-mesh for the density of states): 65 s on 4 vCPUs (AMD EPYC)."]}}